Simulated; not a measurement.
{"formula": "Cs2NaZrI6", "space_group": "C2/m", "property": "band gap", "method": {"name": "HSE06, without phonons or spin–orbit coupling, but for the values that name the coupling", "program": "dft", "known_error": "We have no test on such magnets, and in our tests on 44 magnetic insulators of 3d metals HSE06 missed the measured gap by 0.7 eV on average."}, "notes": ["Whether the gap is direct is judged in the zone of the magnetic cell, which is twice as large as the crystal's primitive cell and folds its bands.", "That is with the moments along c, and is only an estimate, since a magnet's band edges may be other states in the two methods.", "The remaining notes are on the crystal's structure and ground state.", "r²SCAN+rVV10 can choose the wrong magnetic order, or give one to a crystal that really has none."], "caution": "The crystal's structure or ground state is in some doubt; see the notes after the results.", "structure": {"cell": {"a": 14.607, "b": 8.398, "c": 8.52, "beta": 125.63}, "sites": [["Cs", "4i", 0.2524, 0, 0.7506], ["Na", "2a", 0, 0, 0], ["Zr", "2d", 0, 0.5, 0.5], ["I", "4i", 0.2564, 0, 0.2059], ["I", "8j", 0.0261, 0.255, 0.2868]], "relaxed_in": "r²SCAN+rVV10", "starting_structure": "a calculated one from the Alexandria database"}, "values": {"band_gap_eV": 1.24, "gap_type": "indirect, but nearly direct", "least_direct_gap_eV": 1.25, "band_gap_with_spin_orbit_eV": 1.24, "sizes_of_the_largest_moments_within_atomic_spheres_μB": {"Zr": 0.67}}, "ground_state": {"method": "r²SCAN+rVV10", "program": "dft", "energy_above_hull_meV_per_atom": 48, "band_gap_eV": 0.35, "band_gap_with_spin_orbit_eV": 0.35, "magnetic_order": "antiferromagnetic", "kind_of_order_is_decided_in_this_method": false}, "notes_on_the_results": {"notes": ["Spin–orbit coupling doesn't change the gap in r²SCAN+rVV10 on this structure, and so is taken not to change HSE06's.", "The coupling changes the ground state's gap by at most a third, and on average narrows its direct gaps by under a third of the least one, so the bands are taken not to be inverted by it.", "The remaining notes are on the crystal's structure and ground state.", "The crystal's relaxation began in space group Fm-3m with 10 atoms in the primitive cell, and didn't keep that symmetry.", "The magnetic order is undecided, since the states that were compared may fill their orbitals differently.", "The ground state's band edges weren't searched for again with spin–orbit coupling, so its gap with that may be too wide."]}, "run_times": {"this_property": ["HSE06 single point with band energies (20 atoms, 15 k-points, bands at 5 k-points, spin-polarised): 2.2 min on 32 vCPUs (Intel Xeon)."]}}